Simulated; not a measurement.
{"formula": "Ba2RhP", "space_group": "Amm2", "property": "band gap", "method": {"name": "HSE06, without phonons or spin–orbit coupling", "program": "dft", "known_error": "In our tests HSE06 closed several narrow gaps, of up to 0.3 eV, and an optical one of 0.75 eV. A zero can also be false where the real crystal has a lower symmetry."}, "values": {"band_gap_eV": 0.0}, "structure": {"cell": {"a": 4.528, "b": 4.793, "c": 10.424}, "sites": [["Ba", "2a", 0, 0, 0], ["Ba", "2b", 0.5, 0, 0.2962], ["Rh", "2a", 0, 0, 0.6822], ["P", "2b", 0.5, 0, 0.6063]], "relaxed_in": "r²SCAN+rVV10", "starting_structure": "a calculated one from the Alexandria database"}, "ground_state": {"method": "r²SCAN+rVV10", "program": "dft", "energy_above_hull_meV_per_atom": 36, "band_gap_eV": 0.0, "magnetic_order": "none"}, "notes_on_the_results": {"notes": ["The valence and conduction bands overlap, by at least 0.31 eV."]}, "run_times": {"this_property": ["HSE06 single point with band energies (4 atoms, 162 k-points, bands at 14 k-points): 14 s on 16 vCPUs (Intel Xeon)."]}}